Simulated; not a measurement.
{"formula": "Sc2CuGa9", "space_group": "P4/mmm", "property": "plasma frequency and Fermi velocity", "method": {"name": "r²SCAN", "program": "The DFT code and BoltzTraP2 26.3.1", "known_error": "In our tests on 28 metals, its plasma frequencies missed the measured ones by 13% in the median and were mostly too high, most of all in the magnets Fe and FeSn, at 1.7 and 2.6 times the measured."}, "notes": ["BoltzTraP2 interpolated the bands from 676 irreducible k-points. The sums over the Fermi surface are at 300 K, without spin–orbit coupling. The plasma frequency is Drude's, unscreened. All electrons are taken to have one mean free path λ, which isn't calculated. Correlations that make electrons heavier are left out."], "structure": {"cell": {"a": 4.052, "c": 12.011}, "sites": [["Sc", "2g", 0, 0, 0.3272], ["Cu", "1a", 0, 0, 0], ["Ga", "1c", 0.5, 0.5, 0], ["Ga", "2e", 0, 0.5, 0.5], ["Ga", "2h", 0.5, 0.5, 0.3373], ["Ga", "4i", 0, 0.5, 0.1514]], "relaxed_in": "r²SCAN", "starting_structure": "a calculated one from the Alexandria database"}, "values": {"plasma_frequency_eV": 5.36, "rms_fermi_velocity_1e5_m_per_s": 7.54, "resistivity_times_mean_free_path_1e-16_ohm_m2": 14.2, "lowest_plasma_frequency_eV": 4.51, "highest_plasma_frequency_eV": 5.74, "resistivity_times_mean_free_path_along_best_axis_1e-16_ohm_m2": 13.0, "resistivity_times_mean_free_path_along_worst_axis_1e-16_ohm_m2": 17.4}, "ground_state": {"method": "r²SCAN", "program": "dft", "energy_above_hull_meV_per_atom": 80, "magnetic_order": "none"}, "notes_on_the_results": {"notes": ["The plasma frequency is 5.74 eV in the ab plane and 4.51 along c, with a root mean square of 5.36. On their own k-mesh, these sums have 0.32 states per eV and atom at the Fermi level.", "The resistivity times λ is 13.0 × 10⁻¹⁶ Ω m² in the ab plane and 17.4 along c, with a harmonic mean of 14.2."]}, "run_times": {"this_property": ["r²SCAN single point with band energies (12 atoms, 256 k-points, bands at 50 k-points): 12 s on 4 vCPUs (AMD EPYC).", "r²SCAN single point with band energies, 6 runs (12 atoms, 256 k-points): from 6 s (bands at 115 k-points) to 32 s (bands at 676 k-points) on 16 vCPUs, summing to 98 s.", "BoltzTraP2, band interpolation and Boltzmann transport, 4 runs (12 atoms, 7 bands): from 8 s (50 irreducible k-points) to 13 s (676 irreducible k-points) on 4 vCPUs (AMD EPYC), summing to 40 s.", "Together these used 30 vCPU-minutes."]}}